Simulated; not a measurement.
{"formula": "Fe3Ni6Ga", "space_group": "P2_1/m", "property": "Bader charges", "method": {"name": "r²SCAN, with Bader's analysis of the density", "program": "our DFT code", "known_error": "In our tests on over 100 crystals, our DFT code's and VASP's mean charges of an element differed by 0.01 e in the median, and by about 0.3 e at most, in perchlorates, where our DFT code's match a calculation with all the electrons."}, "notes": ["Sites are numbered by element in the order of the structure's list, and are given only where an element's atoms differ by 0.05 e or more.", "A Bader charge is not an oxidation state: in a salt it's usually smaller, and in an alloy it also counts how the atoms share the space.", "Our own script averages the atoms' charges, and gives any maximum of the density on a bond between two like atoms of a non-metal or metalloid to those atoms.", "Electrons between the atoms, as in an electride, count as an atom's unless the density has a maximum there.", "The remaining notes are on the crystal's structure and ground state.", "r²SCAN puts the magnetic metals Cr, Fe and Co too low in energy beside many of their compounds, so one that has been made can seem unstable, most of all where that element is among its competing phases.", "r²SCAN can give a metal moments that are too large, or that the real one lacks, and can choose the wrong order."], "values": {"mean_charges_e": {"Fe": 0.37, "Ni": -0.24, "Ga": 0.34}, "charges_of_unlike_sites_e": {"Fe1": 0.35, "Fe2": 0.43, "Fe3": 0.34, "Ni1": -0.26, "Ni2": -0.28, "Ni3": -0.22, "Ni4": -0.15, "Ni5": -0.28, "Ni6": -0.28}, "mean_basin_volumes_Å3": {"Fe": 10.6, "Ni": 11.5, "Ga": 11.5}}, "structure": {"cell": {"a": 7.857, "b": 3.57, "c": 7.989, "beta": 91.13}, "sites": [["Fe", "2e", 0.0545, 0.25, 0.401], ["Fe", "2e", 0.2491, 0.25, -0.0002], ["Fe", "2e", 0.8481, 0.25, 0.7943], ["Ni", "2e", 0.1446, 0.25, 0.7032], ["Ni", "2e", 0.3566, 0.25, 0.3016], ["Ni", "2e", 0.5507, 0.25, 0.9028], ["Ni", "2e", 0.6571, 0.25, 0.1884], ["Ni", "2e", 0.747, 0.25, 0.4936], ["Ni", "2e", 0.9513, 0.25, 0.0997], ["Ga", "2e", 0.4421, 0.25, 0.6152]], "relaxed_in": "r²SCAN", "starting_structure": "a calculated one from the Alexandria database"}, "ground_state": {"method": "r²SCAN", "program": "our DFT code", "energy_above_hull_meV_per_atom": 27, "magnetic_order": "ferromagnetic"}, "run_times": {"this_property": ["Our DFT code, r²SCAN single point with Bader charges (20 atoms, 400 k-points, spin-polarised): 1.8 min on 16 vCPUs (AMD EPYC)."]}}